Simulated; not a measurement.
{"formula": "LaFeB", "space_group": "P4/nmm", "property": "altermagnetism and spin splitting", "method": {"name": "r²SCAN+rVV10", "program": "dft", "known_error": "Its classing of a given order agreed with a second analysis for all 137 antiferromagnets in our tests, so it is as sure as the calculated order and structure."}, "notes": ["These values belong to the calculated collinear order, which may well not be the real one, and another order would have others.", "The remaining notes are on the crystal's structure and ground state.", "r²SCAN puts the magnetic metals Cr, Fe and Co too low in energy beside many of their compounds, so one that has been made can seem unstable, most of all where that element is among its competing phases.", "r²SCAN+rVV10 can give a metal moments that are too large, or that the real one lacks, and can choose the wrong order."], "caution": "The crystal's structure or ground state is in some doubt; see the notes after the results.", "structure": {"origin_choice": 2, "cell": {"a": 3.445, "c": 9.234}, "sites": [["La", "2c", 0.25, 0.25, 0.2915], ["Fe", "2a", 0.75, 0.25, 0], ["B", "2c", 0.25, 0.25, 0.8714]], "relaxed_in": "r²SCAN+rVV10", "starting_structure": "a calculated one, made by putting other elements into a structure from the Materials Project or the Crystallography Open Database and relaxing it with the learned potential PET-OMat"}, "values": {"is_altermagnet": false, "largest_spin_moment_within_a_sphere_μB": 1.84}, "ground_state": {"method": "r²SCAN+rVV10", "program": "dft", "energy_above_hull_meV_per_atom": 42, "magnetic_order": "antiferromagnetic"}, "notes_on_the_results": {"notes": ["In the calculated order, spins are parallel out to 8.78 Å, and opposed in all of the Fe–Fe pairs at 9.23 Å and in all at 9.55 Å. The real crystal's pattern can be another.", "It isn't an altermagnet, since a translation takes one spin's atoms to the other's, which makes the two spins' bands the same at every k-point. None of the orders that were searched is one.", "The remaining notes are on the crystal's structure and ground state.", "The crystal's relaxation moved far from the starting structure."]}}